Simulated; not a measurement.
{"formula": "BaSr2I6", "space_group": "C2/m", "property": "band gap", "method": {"name": "HSE06, without phonons or spin–orbit coupling, but for the values that name the coupling", "program": "dft"}, "notes": ["The change that spin–orbit coupling makes to the gap is from HSE06 made self-consistent with it.", "Coordinates of k are in the reciprocal axes of the conventional cell."], "structure": {"cell": {"a": 19.572, "b": 4.892, "c": 8.907, "beta": 94.04}, "sites": [["Ba", "2a", 0, 0, 0], ["Sr", "4i", 0.3326, 0, 0.657], ["I", "4i", 0.1652, 0, 0.5929], ["I", "4i", 0.1741, 0, 0.0962], ["I", "4i", 0.4991, 0, 0.7316]], "relaxed_in": "r²SCAN+rVV10", "starting_structure": "a calculated one from the Alexandria database"}, "values": {"band_gap_eV": 4.44, "gap_type": "indirect", "valence_top_at": "Γ", "conduction_bottom_at": "zone-boundary point k = (1, 0, 0)", "least_direct_gap_eV": 4.54, "least_direct_gap_at": "Γ", "band_gap_with_spin_orbit_eV": 4.18, "least_direct_gap_with_spin_orbit_eV": 4.28}, "ground_state": {"method": "r²SCAN+rVV10", "program": "dft", "energy_above_hull_meV_per_atom": 47, "band_gap_eV": 3.87, "band_gap_with_spin_orbit_eV": 3.64, "magnetic_order": "none"}, "notes_on_the_results": {"notes": ["The remaining notes are on the crystal's structure and ground state.", "Another structure of this formula, one from the Materials Project in space group C2/c, lies 17 meV per atom below the crystal."], "on_the_method": {"known_error": "In our tests on ten ionic halides to which it gave 4 to 6 eV, HSE06 was 1.1 to 2.6 eV narrower than the measured band gap."}}, "run_times": {"this_property": ["HSE06 single point with band energies, 2 runs (9 atoms): 16 s (15 k-points, bands at 4 k-points) and 22 s (10 k-points, bands at 1 k-point) on 16 vCPUs (Intel Xeon).", "HSE06+SOC single point with band energies (9 atoms, 10 k-points, bands at 1 k-point): 97 s on 16 vCPUs (Intel Xeon).", "Together these used 36 vCPU-minutes."]}}